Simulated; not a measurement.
{"formula": "Mg2CoCl6", "space_group": "P-31m", "property": "relaxed structure and formation energy", "method": {"name": "r²SCAN+U+rVV10 (U = 2.3 eV on Co)", "program": "dft", "known_error": "On oxides and halides with a U in our tests, it missed measured formation enthalpies by 0.03 eV per atom and volumes by 2% on average. Its competing phases and elements may have used any of our builds. Put on one zero, their energies agreed within 0.13 meV per atom in nine of ten, but about one magnetic run in fifty ended in another state."}, "notes": ["A learned potential took the relaxation's first steps, and DFT finished it. No distortion of lower symmetry was looked for, except any that an order of spins or orbitals brings, so the crystal may be unstable against one.", "The hull is built from a list of measured and predicted phases of these elements, in the same method. Most of those were relaxed by a learned potential and then loosely by DFT, which in a few left the potential's cell as it was.", "The energies of the metals with a U, and of O₂, F₂ and Cl₂, each have a shift that is fitted to measured formation enthalpies.", "The formation energy is relative to hcp Mg, Co's fitted energy and Cl₂'s fitted energy.", "Our list of phases has no other structure of this formula, so none was compared.", "Its gap is called direct or indirect in the zone of the magnetic cell, which is twice as large as the crystal's primitive cell and folds its bands.", "In our tests on five chlorides and bromides, the gap in r²SCAN with a U was up to 1.5 eV too narrow.", "r²SCAN+U+rVV10 can choose the wrong magnetic order, or give one to a crystal that really has none."], "caution": "Some of these results are doubtful; see the notes after them.", "values": {"formation_energy_eV_per_atom": -1.787, "energy_above_hull_meV_per_atom": 2, "band_gap_eV": 3.45, "gap_is_direct": false, "least_direct_gap_eV": 3.47, "density_g_per_cm3": 2.73, "volume_Å3_per_atom": 21.67, "magnetic_order": "antiferromagnetic", "kind_of_order_is_decided_in_this_method": true, "net_moment_μB_per_formula_unit": 0.0, "dimensions_of_bonding": 2, "is_polar": false, "nearest_neighbours_Å": {"Co–Cl": 2.46, "Mg–Cl": 2.49}, "neighbours": {"Mg": "6 Cl at 2.49 Å [MgCl₆ octahedron, angles 86 to 93°]", "Co": "6 Cl at 2.46 Å [CoCl₆ octahedron]", "Cl": "1 Co at 2.46 Å and 2 Mg at 2.49 Å"}, "shortest_distances_of_other_pairs_Å": {"Mg–Mg": 3.6, "Mg–Co": 3.6}, "lowest_mixture_of_other_formulas": [{"formula": "MgCl2", "space_group": "R-3m", "share_of_atoms": 0.667, "formation_energy_eV_per_atom": -2.155, "structure_is_from": "the Materials Project"}, {"formula": "CoCl2", "space_group": "R-3m", "share_of_atoms": 0.333, "formation_energy_eV_per_atom": -1.06, "structure_is_from": "the Materials Project"}], "energy_above_that_mixture_meV_per_atom": 2}, "structure": {"cell": {"a": 6.231, "c": 5.799}, "sites": [["Mg", "2c", "1/3", "2/3", 0], ["Co", "1a", 0, 0, 0], ["Cl", "6k", 0.3292, 0, 0.2341]], "relaxed_in": "r²SCAN+U+rVV10 (U = 2.3 eV on Co)", "before_relaxation": {"source": "a calculated one from the Alexandria database", "space_group": "P-31m", "cell": {"a": 6.291, "c": 6.56}, "sites": [["Mg", "2c", "1/3", "2/3", 0], ["Co", "1a", 0, 0, 0], ["Cl", "6k", 0.3263, 0, 0.2069]]}}, "notes_on_the_results": {"notes": ["The lowest orders that were compared lie within 1 meV per magnetic atom of each other, so in this method the crystal would order only below about 10 K, if at all, unless other pairs of spins couple more strongly.", "Through its 6 Cl, Mg shares edges with 3 Mg and 3 Co. Through its 6 Cl, Co shares edges with 6 Mg.", "The strongest bonds, judged by their lengths, form layers, and the shortest contact between those is Cl–Cl at 3.70 Å.", "Occupations of the d shells' natural orbitals, out of 1 for each spin, with U = 2.3 eV on Co: Co, majority 1.00 × 5 and minority 0.99 × 2, 0.14 × 2, 0.03.", "The electrons with a U may settle in several states, and this is the lowest that a search found in this cell."]}, "run_times": {"relaxation_and_ground_state": ["The learned potential PET-OMat, first guess at the structure, which DFT may not use (9 atoms): 13 s on 4 vCPUs (AMD EPYC).", "r²SCAN+U+rVV10 single point, 8 runs: from 7 s (9 atoms, 4×4×4 k-mesh, light settings) to 18 s (9 atoms, 96 k-points, spin-polarised, light settings) on 4 vCPUs (Intel Xeon), summing to 1.8 min.", "r²SCAN+U+rVV10 single point, 5 runs (18 atoms, spin-polarised, light settings): from 4 s (32 k-points) to 15 s (48 k-points) on 16 vCPUs, summing to 35 s.", "r²SCAN+U+rVV10 search for the lowest filling of the orbitals, 2 runs (12 k-points, spin-polarised, light settings): 18 s (18 atoms) and 27 s (9 atoms) on 4 vCPUs (Intel Xeon).", "r²SCAN+U+rVV10 relaxation, 5 runs (spin-polarised): from 5 s (9 atoms, 252 k-points, 2 steps) to 14 s (9 atoms, 288 k-points, 2 steps) on 16 vCPUs, summing to 43 s.", "r²SCAN+U+rVV10 single point (9 atoms, 4×4×4 k-mesh, spin-polarised): 37 s on 4 vCPUs (Intel Xeon).", "r²SCAN+U+rVV10 single point with band energies, 2 runs (18 atoms, 144 k-points, spin-polarised): 9 s (bands at 34 k-points) and 68 s (bands at 38 k-points) on 16 vCPUs.", "Together these used 55 vCPU-minutes."]}}